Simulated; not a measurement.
{"formula": "Ca6Pd5Ag", "space_group": "Cmmm", "property": "orbital make-up of the electronic states", "method": {"name": "r²SCAN, with Löwdin's projections of the states", "program": "our DFT code", "known_error": "In our tests on 61 crystals, our DFT code and VASP agreed within 0.05 eV on a centre and 1 point on a share nine times in ten, but another choice of orbitals often changes a share by 10 to 60% of itself, and typically moves a centre by 0.1 eV, or by 0.3 for an early metal's d and 0.7 for a metal's p."}, "notes": ["Our DFT code projects the states on free atoms' orbitals, made orthogonal by Löwdin's method, and our own script averages over energy, so counts and shares are approximate.", "A shell's centre is the mean energy of the middle 80% of its filled states, over all its element's atoms, and its marks are the means around their 10% and 90% points. Its count includes its share of the bonds, so a formally empty shell has one too.", "Energies are from the Fermi level, and states are counted down to −12 eV. A shell may have gaps between its marks, so its centre is a mean and needn't be a level. Weight in a distant band can pull a mark far out, and the centre too.", "Densities of states are of both spins, and are converged to about 5%, except beside narrow peaks and in dips. Those at the Fermi level are averaged over about 0.1 eV, so beside a steep edge they take in its tail.", "The empty d shell of Ca is projected on for the shares, and not for the counts.", "The d shell of Ca is wide enough to take in part of the neighbours' states, so its weight at the Fermi level can be too high."], "caution": "Some of these results are doubtful; see the notes after them.", "structure": {"cell": {"a": 4.987, "b": 14.961, "c": 7.088}, "sites": [["Ca", "4k", 0, 0, 0.2412], ["Ca", "8n", 0, 0.3296, 0.2461], ["Pd", "2b", 0.5, 0, 0], ["Pd", "4i", 0, 0.1655, 0], ["Pd", "4j", 0, 0.1629, 0.5], ["Ag", "2c", 0.5, 0, 0.5]], "relaxed_in": "r²SCAN", "starting_structure": "a calculated one from the Alexandria database"}, "values": {"filled_shells": {"Pd 4d": {"electrons_per_atom": 9.7, "centre_eV": -2.69, "lower_mark_eV": -3.3, "upper_mark_eV": -2.1}, "Ag 4d": {"electrons_per_atom": 9.9, "centre_eV": -5.16, "lower_mark_eV": -5.2, "upper_mark_eV": -5.0}}, "states_at_the_fermi_level_per_eV_per_atom": 0.29, "mean_states_per_eV_per_atom_in_ranges_from_the_fermi_level": {"−1.5 to 0 eV": 0.37, "−0.3 to 0 eV": 0.3, "0 to 0.3 eV": 0.26, "0 to 1.5 eV": 0.5}, "shares_at_the_fermi_level_percent": {"Ca 3d": 42, "Pd 4d": 15, "Ag 4d": 1, "the rest": 43}, "states_at_the_fermi_level_per_eV_per_atom_of_its_element": {"Ca 3d": 0.24, "Pd 4d": 0.1, "Ag 4d": 0.018}}, "ground_state": {"method": "r²SCAN", "program": "our DFT code", "energy_above_hull_meV_per_atom": 20, "magnetic_order": "none"}, "notes_on_the_results": {"notes": ["Within 1.5 eV of the Fermi level the density of states, per eV and atom and averaged over about 0.1 eV, is highest (0.63) at +1.15 eV. Within 1.5 eV of the Fermi level it is lowest (0.25) at +0.10 eV.", "The rest of the states lies in shells that aren't named, such as most elements' outer s, or in no orbital, as between the atoms. At the Fermi level it is so large that the named shells are a poor description. Most metals' empty p shells aren't projected on, so their neighbours' counts and shares take in part of that weight."]}, "run_times": {"this_property": ["Our DFT code, r²SCAN single point with density of states, 2 runs (12 atoms, 320 k-points, 1,960-point k-mesh for the density of states): 48 to 64 s each on 16 vCPUs (AMD EPYC).", "Of these, the runs added for the analysis of the shells (methods run: r²SCAN) used 17 vCPU-minutes.", "Of these, the runs added for the analysis of the Fermi level (methods run: r²SCAN) used 13 vCPU-minutes.", "A calculation may also rest on runs that weren't added for it."]}}